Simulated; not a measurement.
{"formula": "Sr2SmPaO6", "space_group": "P2_1/c", "property": "relaxed structure and formation energy", "method": {"name": "r²SCAN", "program": "Our DFT code, and our DFT code for spin–orbit coupling", "known_error": "On compounds of Pa to Cm in our tests, with or without rVV10, it missed over 50 measured formation enthalpies by 0.07 to 0.08 eV per atom and 147 volumes by 2.2% on average. Its competing phases and elements may have used any of our builds. Put on one zero, their energies agreed within 0.13 meV per atom in nine of ten, but about one magnetic run in fifty ended in another state."}, "notes": ["A learned potential took the relaxation's first steps, and DFT finished it. No distortion of lower symmetry was looked for, except any that an order of spins or orbitals brings, so the crystal may be unstable against one.", "The values with spin–orbit coupling rest on a further run, with no atom moved. All the others leave it out. With Pa to Cm we haven't tested the coupling's effect on the formation energy against measurement, and it can differ much between functionals and between programs.", "The hull is built from a list of measured and predicted phases of these elements, in the same method. Most of those were relaxed by a learned potential and then loosely by DFT, which in a few left the potential's cell as it was.", "A label such as O1 counts that element's sites, in the structure's order.", "Our list of phases has no other structure of this formula, so none was compared.", "Few compounds of Pa have been made, so a missing competing phase is likelier than usual.", "Sm is calculated as trivalent, with its 4f electrons held in the core, so their moment and levels are left out. Its PAW file is pslibrary's, regenerated with an added f projector that was set by agreement with VASP.", "Protactinium has no stable isotope, so this crystal is radioactive.", "Where empty 5f levels set the gap, that in r²SCAN can be far narrower than a hybrid functional's, and we haven't tested it against measurement.", "With spin–orbit coupling a gap in r²SCAN is usually too narrow, so it needn't be nearer the real one than the gap without."], "values": {"formation_energy_eV_per_atom": -3.599, "energy_above_hull_meV_per_atom": 0, "band_gap_eV": 3.84, "gap_is_direct": false, "least_direct_gap_eV": 3.92, "density_g_per_cm3": 6.77, "volume_Å3_per_atom": 16.0, "magnetic_order_without_4f_moments": "none", "formation_energy_with_spin_orbit_eV_per_atom": -3.612, "band_gap_with_spin_orbit_eV": 3.59, "least_direct_gap_with_spin_orbit_eV": 3.66, "dimensions_of_bonding": 3, "is_polar": false, "nearest_neighbours_Å": {"Pa–O": 2.17, "Sm–O": 2.33, "Sr–O": 2.5}, "neighbours": {"Sr": "8 O at 2.50 to 3.14 Å [1 more O at 3.64 Å]", "Sm": "6 O (4 at 2.33 and 2 at 2.34 Å) [SmO₆ octahedron, angles 86 to 94°]", "Pa": "6 O (2 at 2.17 and 4 at 2.19 Å) [PaO₆ octahedron]", "O1": "1 Pa at 2.17 Å, 1 Sm at 2.33 Å and 3 Sr (1 at 2.51, 1 at 2.87 and 1 at 3.07 Å)", "O2": "1 Pa at 2.19 Å, 1 Sm at 2.33 Å and 3 Sr (1 at 2.51, 1 at 2.83 and 1 at 3.14 Å)", "O3": "1 Pa at 2.19 Å, 1 Sm at 2.34 Å and 2 Sr at 2.50 and 2.62 Å"}, "shortest_distances_of_other_pairs_Å": {"Sr–Sm": 3.52, "Sr–Pa": 3.54}, "lowest_mixture_of_other_formulas": [{"formula": "SmPaO4", "space_group": "R-3m", "share_of_atoms": 0.6, "formation_energy_eV_per_atom": -3.991, "structure_is_from": "Alexandria"}, {"formula": "SrO", "space_group": "Fm-3m", "share_of_atoms": 0.4, "formation_energy_eV_per_atom": -2.976, "structure_is_from": "the Materials Project"}], "energy_above_that_mixture_meV_per_atom": -14}, "structure": {"cell": {"a": 6.016, "b": 6.182, "c": 10.493, "beta": 124.9}, "sites": [["Sr", "4e", 0.2354, 0.0472, 0.7487], ["Sm", "2a", 0, 0, 0], ["Pa", "2d", 0.5, 0, 0.5], ["O", "4e", 0.1525, 0.192, 0.4442], ["O", "4e", 0.2467, 0.7105, 0.4375], ["O", "4e", 0.3692, 0.0469, 0.2591]], "relaxed_in": "r²SCAN", "before_relaxation": {"source": "a calculated one from the Alexandria database", "space_group": "P2_1/c", "cell": {"a": 6.056, "b": 6.217, "c": 10.571, "beta": 124.88}, "sites": [["Sr", "4e", 0.2359, 0.0455, 0.7485], ["Sm", "2a", 0, 0, 0], ["Pa", "2d", 0.5, 0, 0.5], ["O", "4e", 0.1537, 0.1922, 0.4449], ["O", "4e", 0.2467, 0.7111, 0.438], ["O", "4e", 0.3681, 0.0462, 0.2594]]}}, "notes_on_the_results": {"notes": ["Through its 8 O, Sr shares faces with 1 Sm and 1 Pa, edges with 4 Sr, 2 Sm and 2 Pa, and corners with 6 Sr, 1 Sm and 1 Pa. Through its 6 O, Sm shares faces with 2 Sr, edges with 4 Sr, and corners with 2 Sr and 6 Pa. Through its 6 O, Pa shares faces with 2 Sr, edges with 4 Sr, and corners with 2 Sr and 6 Sm.", "The formation energy is relative to fcc Sr (ferromagnetic in r²SCAN, unlike the real metal; the moments lower that metal by about 8 meV per Sr atom), rhombohedral Sm (with weak antiferromagnetic 5d moments in r²SCAN; another order or stacking of that metal may lie slightly lower), tetragonal Pa and O₂ molecules.", "Formation energies here have false steps from one lanthanide to the next. In our tests against measurement, and relative to La₂O₃, the sesquioxides in plain r²SCAN are bound too weakly by 0.4 eV for each Pr, 0.25 for Nd and 0.1 for Sm, and too strongly for Tb to Tm. The steps are smaller in alloys. The energy above the hull mostly cancels these steps. These calculations overstate the lanthanides' contraction. In our r²SCAN tests against measured cells, insulators' volumes were typically 2% too large with Pr or Nd and 1 to 2% too small with Dy to Tm, against 0.5% too large with Y, La or Lu. Sm's empty 4f level may really lie below the conduction band, and narrow the gap.", "No moments survive from a start with parallel spins.", "The band gap is indirect, from Γ to the zone-boundary point k = (0.5, 0, 0). The least direct gap lies at Γ. Here k is in the reciprocal axes of the conventional cell.", "The earlier builds can't add it with PAW files that hold 4f electrons in the core. The two runs' gaps are 3.60 eV with the coupling and 3.85 eV without it, and the gap that is given adds that change to the ground state's own."]}, "run_times": {"relaxation_and_ground_state": ["The learned potential PET-OMat, first guess at the structure, which DFT may not use (20 atoms): 11 s on 4 vCPUs (AMD EPYC).", "Our DFT code, r²SCAN single point (20 atoms, 36 k-points, spin-polarised): 24 s on 4 vCPUs (Intel Xeon).", "Our DFT code, r²SCAN single point (20 atoms, 108 k-points): 12 s on 16 vCPUs (Intel Xeon).", "Our DFT code, r²SCAN relaxation (20 atoms, 36 k-points, 5 steps): 8 s on 16 vCPUs (Intel Xeon).", "Our DFT code, r²SCAN single point with band energies, 2 runs (20 atoms, 36 k-points): 14 s (bands at 91 k-points) and 14 s (bands at 38 k-points) on 16 vCPUs (Intel Xeon).", "Our DFT code, r²SCAN single point with band energies (20 atoms, 24 k-points, bands at 13 k-points): 40 s on 4 vCPUs (Intel Xeon).", "Our DFT code, r²SCAN+SOC single point with band energies (20 atoms, 24 k-points, bands at 13 k-points, with a search for the band edges over many further k-points): 6.0 min on 4 vCPUs (Intel Xeon).", "Together these used 42 vCPU-minutes."]}}